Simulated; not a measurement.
{"formula": "LiNbO3", "space_group": "C2/c", "property": "Bader charges", "method": {"name": "r²SCAN, with Bader's analysis of the density", "program": "our DFT code", "known_error": "In our tests on over 100 crystals, our DFT code's and VASP's mean charges of an element differed by 0.01 e in the median, and by about 0.3 e at most, in perchlorates, where our DFT code's match a calculation with all the electrons."}, "notes": ["Sites are numbered by element in the order of the structure's list, and are given only where an element's atoms differ by 0.05 e or more.", "A Bader charge is not an oxidation state: in a salt it's usually smaller, and in an alloy it also counts how the atoms share the space.", "Our own script averages the atoms' charges, and gives any maximum of the density on a bond between two like atoms of a non-metal or metalloid to those atoms.", "The remaining notes are on the crystal's structure and ground state.", "In a wide-gap oxide of Ti, V, Nb, Ta, Mo or W, the gap in r²SCAN is typically 0 to 15% below the measured edge of absorption, by our tests."], "structure": {"cell": {"a": 5.592, "b": 8.769, "c": 9.816, "beta": 93.44}, "sites": [["Li", "4e", 0, 0.1309, 0.25], ["Li", "4e", 0, 0.7483, 0.25], ["Nb", "8f", 0.2508, 0.4268, 0.0136], ["O", "8f", 0.0616, 0.0455, 0.6172], ["O", "8f", 0.079, 0.4212, 0.6007], ["O", "8f", 0.194, 0.2493, 0.1245]], "relaxed_in": "r²SCAN", "starting_structure": "a calculated one from the Materials Project"}, "values": {"mean_charges_e": {"Li": 0.91, "Nb": 2.83, "O": -1.25}, "charges_of_unlike_sites_e": {"O1": -1.25, "O2": -1.21, "O3": -1.28}, "mean_basin_volumes_Å3": {"Li": 3.2, "Nb": 9.2, "O": 15.9}}, "ground_state": {"method": "r²SCAN", "program": "our DFT code", "energy_above_hull_meV_per_atom": 54, "magnetic_order": "none"}, "notes_on_the_results": {"notes": ["The remaining notes are on the crystal's structure and ground state.", "The crystal lies 54 meV per atom above another structure of this formula, a measured one (COD 2101175) in space group R3c."]}, "run_times": {"this_property": ["Our DFT code, r²SCAN single point with Bader charges (20 atoms, 180 k-points): 11 s on 16 vCPUs (AMD EPYC)."]}}